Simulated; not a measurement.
{"formula": "ZnS", "space_group": "P3m1", "property": "dielectric response", "method": {"name": "r²SCAN perturbation theory, at 0 K", "program": "dft", "known_error": "In our tests against measurements, in r²SCAN, electronic permittivities of main-group and closed-shell compounds were typically 4% too high (65 crystals), and static ones under 20 were 4% off (85, mostly measured at room temperature)."}, "notes": ["The indices and the reflectance, at normal incidence, hold well below the gap and above the vibrations, and the polarisability is by Clausius and Mossotti's relation. A single permittivity is a mean over directions, and the single index and the reflectance follow from the mean electronic permittivity. The principal indices are listed lowest first, and the birefringence is their spread.", "Tensors have x along a and y in the plane of a and b, and a Born tensor is that of the atom at its site's listed position, with a row for each direction of the field. An element's sites are numbered in the structure's order.", "The listed frequencies are harmonic, at Γ and transverse, with each degenerate set given once. Stability away from Γ wasn't calculated.", "The static permittivity is for a cell that keeps its shape, so it leaves out any part from a piezoelectric strain.", "The remaining notes are on the crystal's structure and ground state.", "The gap in r²SCAN is typically 20 to 30% too narrow, by our tests."], "caution": "Some of these results are doubtful; see the notes after them.", "values": {"static_permittivity": 8.51, "electronic_permittivity": 5.42, "ionic_permittivity": 3.08, "refractive_index": 2.33, "principal_refractive_indices": [2.328, 2.328, 2.331], "birefringence": 0.004, "reflectance_below_the_gap": 0.159, "electronic_polarisability_Å3_per_formula_unit": 5.57, "static_permittivity_tensor": [[8.48, 0, 0], [0, 8.48, 0], [0, 0, 8.57]], "electronic_permittivity_tensor": [[5.42, 0, 0], [0, 5.42, 0], [0, 0, 5.44]], "born_charges_e": [{"site": "Zn1", "mean": 1.99}, {"site": "Zn2", "mean": 1.98, "tensor": [[1.96, 0, 0], [0, 1.96, 0], [0, 0, 2.02]]}, {"site": "Zn3", "mean": 1.98, "tensor": [[1.95, 0, 0], [0, 1.95, 0], [0, 0, 2.02]]}, {"site": "Zn4", "mean": 1.99}, {"site": "Zn5", "mean": 1.98, "tensor": [[1.97, 0, 0], [0, 1.97, 0], [0, 0, 1.99]]}, {"site": "Zn6", "mean": 1.99}, {"site": "Zn7", "mean": 1.99}, {"site": "Zn8", "mean": 1.98, "tensor": [[1.97, 0, 0], [0, 1.97, 0], [0, 0, 1.99]]}, {"site": "Zn9", "mean": 1.99}, {"site": "Zn10", "mean": 1.99}, {"site": "S1", "mean": -1.98, "tensor": [[-1.97, 0, 0], [0, -1.97, 0], [0, 0, -2.01]]}, {"site": "S2", "mean": -1.98, "tensor": [[-1.96, 0, 0], [0, -1.96, 0], [0, 0, -2.0]]}, {"site": "S3", "mean": -1.98}, {"site": "S4", "mean": -1.99}, {"site": "S5", "mean": -1.98, "tensor": [[-1.97, 0, 0], [0, -1.97, 0], [0, 0, -2.01]]}, {"site": "S6", "mean": -1.99}, {"site": "S7", "mean": -1.99}, {"site": "S8", "mean": -1.98, "tensor": [[-1.97, 0, 0], [0, -1.97, 0], [0, 0, -2.01]]}, {"site": "S9", "mean": -1.99}, {"site": "S10", "mean": -1.99}], "infrared_active_frequencies_cm-1": [28, 28, 50, 50, 63, 63, 63, 64, 70, 70, 72, 118, 119, 161, 162, 188, 188, 196, 273, 273, 275, 275, 277, 279, 282, 283, 285, 288, 338, 338, 338, 339, 339, 340, 341, 342, 342], "permittivity_that_each_adds": [0.0, 0.0, 0.0, 0.0, 0.0, 0.0, 0.0, 0.0, 0.0, 0.0, 0.0, 0.0, 0.0, 0.0, 0.0, 0.0, 0.0, 0.0, 1.04, 1.98, 0.01, 0.03, 0.0, 0.0, 0.0, 0.0, 0.0, 0.0, 0.0, 0.0, 0.0, 0.0, 0.0, 0.0, 0.0, 0.0, 0.0], "other_optical_frequencies_cm-1": [287], "highest_polar_longitudinal_frequency_cm-1": 343}, "measured": ["Measured on ZnS (zincblende, F-43m): electronic permittivity 5.35.", "Measured on ZnS (zincblende, F-43m): electronic permittivity 5.07.", "Measured on ZnS (phase not stated): electronic permittivity 5.17.", "Measured on ZnS (F-43m): highest zone-centre phonon 277 cm⁻¹ (Raman scattering at room temperature).", "Measured on ZnS (F-43m): highest zone-centre phonon 276.9 cm⁻¹ (inelastic neutron scattering at room temperature).", "Measured on ZnS (phase not stated): refractive index 2.26 (below the gap).", "Measured on ZnS (phase not stated): refractive index 2.36 (at 600 nm).", "Measured on ZnS (sphalerite, F-43m): refractive index 2.368 (visible).", "Measured on ZnS (wurtzite, P63mc): size of the birefringence 0.004 (single crystal, at 1400 nm).", "Measured on ZnS (phase not stated): static permittivity 8.7.", "Measured on ZnS (ZnS type): static permittivity 8.3.", "Measured on ZnS (cubic, F-43m): static permittivity 8.37 (single crystal, 298 K).", "Measured on ZnS (cubic, F-43m): zone-centre LO phonon 352 cm⁻¹ (300 K).", "Measured on ZnS (ZnS structure): zone-centre LO phonon 350 cm⁻¹ (infrared reflectivity oscillator fit).", "Measured on ZnS (phase not stated): zone-centre LO phonon 351 cm⁻¹ (Raman scattering)."], "structure": {"cell": {"a": 3.81, "c": 31.133}, "sites": [["Zn", "1a", 0, 0, 0], ["Zn", "1a", 0, 0, 0.2002], ["Zn", "1a", 0, 0, 0.4004], ["Zn", "1a", 0, 0, 0.7002], ["Zn", "1b", "1/3", "2/3", 0.1001], ["Zn", "1b", "1/3", "2/3", 0.5003], ["Zn", "1b", "1/3", "2/3", 0.8001], ["Zn", "1c", "2/3", "1/3", 0.3003], ["Zn", "1c", "2/3", "1/3", 0.6002], ["Zn", "1c", "2/3", "1/3", 0.9001], ["S", "1a", 0, 0, 0.0749], ["S", "1a", 0, 0, 0.2751], ["S", "1a", 0, 0, 0.4753], ["S", "1a", 0, 0, 0.7751], ["S", "1b", "1/3", "2/3", 0.1752], ["S", "1b", "1/3", "2/3", 0.5752], ["S", "1b", "1/3", "2/3", 0.8751], ["S", "1c", "2/3", "1/3", 0.3753], ["S", "1c", "2/3", "1/3", 0.6752], ["S", "1c", "2/3", "1/3", 0.975]], "relaxed_in": "r²SCAN", "starting_structure": "a calculated one from the Materials Project"}, "ground_state": {"method": "r²SCAN", "program": "dft", "energy_above_hull_meV_per_atom": 0, "magnetic_order": "none"}, "notes_on_the_results": {"notes": ["The k-mesh may be coarse for the vibrations. It wasn't refined further, since a small error in their forces would change the static permittivity by under 4%.", "Of the 3.08 that the ions add to the mean permittivity, 1.98 comes from the vibration at 273 cm⁻¹ (kinetic energy 67% S and 33% Zn) and 1.04 from that at 273 cm⁻¹ (67% S and 33% Zn). The polar vibrations' mean frequency, weighted by what each adds and taken over inverse squares, is 273 cm⁻¹.", "The lowest optical vibration's kinetic energy is 68% Zn and 32% S, and the highest one's 70% S and 30% Zn."]}, "run_times": {"this_property": ["r²SCAN DFPT Γ-point phonons, permittivity and Born charges with their ground state (20 atoms, 49 k-points, further k-points of its own for the field's response): 2.0 min on 16 vCPUs (AMD EPYC)."]}}